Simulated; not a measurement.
{"formula": "Zr2ZnAl", "space_group": "P4/mmm", "property": "relaxed structure and formation energy", "method": {"name": "r²SCAN", "program": "dft", "known_error": "On alloys and other crystals with few anions or none in our tests, it missed measured formation enthalpies by 0.05 eV per atom and volumes by 1.5% on average. Its competing phases and elements may have used any of our builds. Put on one zero, their energies agreed within 0.13 meV per atom in nine of ten, but about one magnetic run in fifty ended in another state."}, "notes": ["A learned potential took the relaxation's first steps, and DFT finished it. No distortion of lower symmetry was looked for, except any that an order of spins or orbitals brings, so the crystal may be unstable against one.", "The hull is built from a list of measured and predicted phases of these elements, in the same method. Most of those were relaxed by a learned potential and then loosely by DFT, which in a few left the potential's cell as it was.", "In our tests the cohesive energies of 22 transition metals missed by 0.4 eV per atom on average, and a compound carries its elements' errors in proportion.", "The states at the Fermi level are averaged over about 0.1 eV.", "The formation energy is relative to ω-Zr (lower in r²SCAN than its usual form), hcp Zn and fcc Al.", "Our list of phases has no other structure of this formula, so none was compared."], "values": {"formation_energy_eV_per_atom": -0.382, "energy_above_hull_meV_per_atom": 64, "cohesive_energy_eV_per_atom": 4.49, "band_gap_eV": 0.0, "states_at_fermi_level_per_eV_per_atom": 0.86, "unenhanced_sommerfeld_coefficient_mJ_per_K2_per_mol_of_atoms": 2.02, "density_g_per_cm3": 6.09, "volume_Å3_per_atom": 18.74, "magnetic_order": "none", "dimensions_of_bonding": 3, "is_polar": false, "nearest_neighbours_Å": {"Zr–Zn": 2.92, "Zr–Al": 2.98}, "neighbours": {"Zr": "4 Zn at 2.92 Å, 4 Al at 2.98 Å and 4 Zr at 3.06 Å [cuboctahedron]", "Zn": "8 Zr at 2.92 Å and 4 Zn at 3.06 Å [cuboctahedron]", "Al": "8 Zr at 2.98 Å and 4 Al at 3.06 Å [cuboctahedron]"}, "lowest_mixture_of_other_formulas": [{"formula": "Zr4Al3", "space_group": "P6/mmm", "share_of_atoms": 0.583, "formation_energy_eV_per_atom": -0.512, "structure_is_from": "the Materials Project"}, {"formula": "ZrZn2", "space_group": "Fd-3m", "share_of_atoms": 0.25, "formation_energy_eV_per_atom": -0.374, "structure_is_from": "the Materials Project"}, {"formula": "ZrZn", "space_group": "Pm-3m", "share_of_atoms": 0.167, "formation_energy_eV_per_atom": -0.322, "structure_is_from": "the Materials Project"}], "energy_above_that_mixture_meV_per_atom": 64}, "structure": {"cell": {"a": 3.055, "c": 8.03}, "sites": [["Zr", "2g", 0, 0, 0.2451], ["Zn", "1c", 0.5, 0.5, 0], ["Al", "1d", 0.5, 0.5, 0.5]], "relaxed_in": "r²SCAN", "before_relaxation": {"source": "a calculated one from the Alexandria database", "space_group": "P4/mmm", "cell": {"a": 3.043, "c": 8.196}, "sites": [["Zr", "2g", 0, 0, 0.2488], ["Zn", "1c", 0.5, 0.5, 0], ["Al", "1d", 0.5, 0.5, 0.5]]}}, "notes_on_the_results": {"notes": ["Weak moments appear on a coarse mesh of k-points, but not on the finest."]}, "run_times": {"relaxation_and_ground_state": ["The learned potential PET-MAD, first guess at the structure, which DFT may not use (4 atoms): 14 s on 4 vCPUs (AMD EPYC).", "r²SCAN single point, 17 runs: from 4 s (4 atoms, 384 k-points, light settings) to 14 s (8 atoms, 256 k-points, spin-polarised, light settings) on 4 vCPUs (AMD EPYC), summing to 2.1 min.", "r²SCAN relaxation (4 atoms, 486 k-points, spin-polarised, 7 steps): 15 s on 4 vCPUs (AMD EPYC).", "r²SCAN relaxation, 3 runs (4 atoms, 2,700 k-points, 4 steps): from 6 s to 14 s (spin-polarised) on 16 vCPUs (AMD EPYC), summing to 30 s.", "r²SCAN single point with band energies (4 atoms, 588 k-points, bands at 270 k-points): 8 s on 4 vCPUs (AMD EPYC).", "Together these used 19 vCPU-minutes."]}}